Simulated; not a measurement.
{"formula": "RbSc2InS4", "space_group": "P-6m2", "property": "relaxed structure and formation energy", "method": {"name": "r²SCAN", "program": "dft", "known_error": "On compounds other than oxides and halides in our tests, it missed measured formation enthalpies by 0.06 eV per atom and volumes by 1.6% on average. Its competing phases and elements may have used any of our builds. Put on one zero, their energies agreed within 0.13 meV per atom in nine of ten, but about one magnetic run in fifty ended in another state."}, "notes": ["A learned potential took the relaxation's first steps, and DFT finished it. No distortion of lower symmetry was looked for, except any that an order of spins or orbitals brings, so the crystal may be unstable against one.", "The hull is built from a list of measured and predicted phases of these elements, in the same method. Most of those were relaxed by a learned potential and then loosely by DFT, which in a few left the potential's cell as it was.", "In our tests the cohesive energies of 22 transition metals missed by 0.4 eV per atom on average, and a compound carries its elements' errors in proportion.", "A label such as S1 counts that element's sites, in the structure's order.", "The formation energy is relative to bcc Rb, hcp Sc (ferromagnetic in r²SCAN, unlike the real metal; the moments lower that metal by about 40 meV per Sc atom), tetragonal In and orthorhombic S₈.", "Our list of phases has no other structure of this formula, so none was compared.", "The gap in r²SCAN is typically 20 to 30% too narrow, by our tests."], "values": {"formation_energy_eV_per_atom": -1.748, "energy_above_hull_meV_per_atom": 58, "cohesive_energy_eV_per_atom": 4.63, "band_gap_eV": 1.39, "gap_is_direct": false, "least_direct_gap_eV": 2.13, "density_g_per_cm3": 3.71, "volume_Å3_per_atom": 23.43, "magnetic_order": "none", "dimensions_of_bonding": 3, "is_polar": false, "nearest_neighbours_Å": {"Sc–S": 2.61, "In–S": 3.16, "Rb–S": 3.26}, "neighbours": {"Rb": "6 S at 3.26 Å [distorted RbS₆ trigonal prism]", "Sc": "6 S at 2.61 Å [ScS₆ octahedron, angles 87 to 94°]", "In": "6 S at 3.16 Å [InS₆ trigonal prism]", "S1": "3 Sc at 2.61 Å and 3 In at 3.16 Å", "S2": "3 Sc at 2.61 Å and 3 Rb at 3.26 Å"}, "shortest_distances_of_other_pairs_Å": {"Rb–Rb": 3.8, "Sc–Sc": 3.8, "In–In": 3.8}, "lowest_mixture_of_other_formulas": [{"formula": "RbSc3S5", "space_group": "Pnma", "share_of_atoms": 0.75, "formation_energy_eV_per_atom": -2.147, "structure_is_by_analogy": true}, {"formula": "RbInS2", "space_group": "C2/c", "share_of_atoms": 0.167, "formation_energy_eV_per_atom": -1.177, "structure_is_from": "the Materials Project"}, {"formula": "In", "share_of_atoms": 0.083}], "energy_above_that_mixture_meV_per_atom": 58}, "structure": {"cell": {"a": 3.796, "c": 15.02}, "sites": [["Rb", "1a", 0, 0, 0], ["Sc", "2h", "1/3", "2/3", 0.2542], ["In", "1f", "2/3", "1/3", 0.5], ["S", "2g", 0, 0, 0.3487], ["S", "2i", "2/3", "1/3", 0.1604]], "relaxed_in": "r²SCAN", "before_relaxation": {"source": "a calculated one from the Open Quantum Materials Database", "space_group": "P-6m2", "cell": {"a": 3.806, "c": 15.035}, "sites": [["Rb", "1a", 0, 0, 0], ["Sc", "2h", "1/3", "2/3", 0.2533], ["In", "1f", "2/3", "1/3", 0.5], ["S", "2g", 0, 0, 0.3479], ["S", "2i", "2/3", "1/3", 0.1592]]}}, "notes_on_the_results": {"notes": ["Through its 6 S, Sc shares edges with 6 Sc and 3 In, and corners with 3 In. Through its 6 S, In shares edges with 6 Sc and 6 In, and corners with 6 Sc. That count leaves out Rb.", "No moments survive from a start with parallel spins.", "The band gap is indirect, from A to M. The least direct gap lies at A."]}, "run_times": {"relaxation_and_ground_state": ["The learned potential PET-MAD, first guess at the structure, which DFT may not use (8 atoms): 11 s on 4 vCPUs (Intel Xeon).", "r²SCAN single point (8 atoms, 72 k-points, spin-polarised): 9 s on 4 vCPUs (Intel Xeon).", "r²SCAN relaxation, 2 runs (8 atoms): 8 s (72 k-points, 5 steps) and 15 s (300 k-points, 4 steps) on 4 vCPUs (Intel Xeon).", "r²SCAN single point with band energies, 2 runs (8 atoms, 72 k-points): 9 s (bands at 24 k-points) and 13 s (bands at 57 k-points) on 4 vCPUs (Intel Xeon).", "Together these used 4.3 vCPU-minutes."]}}